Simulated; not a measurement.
{"formula": "PdSnS3", "space_group": "C2/m", "property": "band gap under pressure", "method": {"name": "r²SCAN+rVV10, from cells of slightly less and more volume with the shape and atoms relaxed, at 0 K", "program": "dft", "known_error": "In our tests of r²SCAN on nine mostly stiff crystals without moments, the gap's dE/d ln V was on average 1.0 eV from the measured one and its dE/dP 7 meV per GPa, though a soft crystal's error per GPa can be many times that."}, "notes": ["Its molecules, chains or layers are only weakly bound to one another, so the modulus, and any slope per GPa, is rough.", "The slopes leave out spin–orbit coupling, which can change them.", "The remaining notes are on the crystal's structure and ground state.", "The gap in r²SCAN+rVV10 is typically 20 to 30% too narrow, by our tests."], "structure": {"cell": {"a": 14.735, "b": 3.595, "c": 9.247, "beta": 107.76}, "sites": [["Pd", "4i", 0.1193, 0, 0.4732], ["Sn", "4i", 0.4127, 0, 0.1864], ["S", "4i", 0.1324, 0, 0.9915], ["S", "4i", 0.3184, 0, 0.3606], ["S", "4i", 0.4154, 0, 0.6992]], "relaxed_in": "r²SCAN+rVV10", "starting_structure": "a guess, made by putting other elements into another crystal's structure, and relaxing or resizing it with learned potentials"}, "values": {"gap_slope_with_pressure_meV_per_GPa": -94.5, "gap_slope_with_log_volume_eV": 2.26, "least_direct_gap_slope_with_log_volume_eV": 1.6, "hydrostatic_bulk_modulus_GPa": 23.9}, "ground_state": {"method": "r²SCAN+rVV10", "program": "dft", "energy_above_hull_meV_per_atom": 88, "band_gap_eV": 1.14, "band_gap_with_spin_orbit_eV": 1.14, "magnetic_order": "none"}, "notes_on_the_results": {"notes": ["With 2% less and more volume (steps of 0.02 in ln V), and the shape and atoms relaxed, the pressure changes by +0.53 and −0.43 GPa, which is a bulk modulus of 23.9 GPa. Each 1% of volume changes a by 0.54%, b by 0.07% and c by 0.44%, and the angles too.", "The r²SCAN+rVV10 gap changes by −44 meV when squeezed and by +46 meV when stretched, so dE/d ln V is 2.26 eV and dE/dP is −94.5 meV per GPa.", "The least direct gap changes by −30 meV when squeezed and by +34 meV when stretched, so its dE/d ln V is 1.60 eV and its dE/dP is −67.2 meV per GPa."]}, "run_times": {"this_property": ["r²SCAN+rVV10 relaxation in a fixed cell, 9 runs (10 atoms, 180 k-points): from 8 s (1 step) to 20 s (6 steps) on 16 vCPUs (AMD EPYC), summing to 2.1 min.", "r²SCAN+rVV10 single point with band energies, 3 runs (10 atoms, 60 k-points, bands at 52 k-points): 5 to 8 s each on 16 vCPUs (AMD EPYC), summing to 19 s.", "Together these used 39 vCPU-minutes."]}}